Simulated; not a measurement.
{"title": "Infrared bands before and after a step. BH₃(g) → BH₂* + H*, at the two atoms of one dimer (bare Si and bare C) on Si(001)-2×1", "sort": "dissociative adsorption", "process": "epitaxy on Si from the vapour, or its doping, pretreatment or contamination", "equation": "BH₃(g) → BH₂* + H*", "surface": "Si(001)-2×1: rows of dimers, eight to a cell. It is clean. The site is the two atoms of one dimer (Si and C), which are bare. In the equation, * marks a group on the surface.", "molecules": ["borane"], "series": [{"series": "dissociative adsorption, as the site's atoms change (reaction: BH₃(g) → BH₂* + H*; crystal: Si; face: (001)-2×1; cover of the other sites: none; site: the two atoms of one dimer)", "what_changes": "the site's atoms", "here": "at the two atoms of one dimer (bare Si and bare C)"}, {"series": "dissociative adsorption, as the reaction changes (crystal: Si; face: (001)-2×1; cover of the other sites: none; at the two atoms of one dimer (bare Si and bare C))", "what_changes": "the reaction", "here": "BH₃(g) → BH₂* + H*"}], "method": {"structures": "The slab has 7 atomic layers, and was built at the bulk's r²SCAN+rVV10 lattice constants. Its lowest two layers are held, as is the underside's ending of H. The top's reconstruction and cover were chosen, and weren't tested against others. A learned potential (or in a few steps a rule) proposed the step's product, and r²SCAN+rVV10 in our DFT code relaxed it and the surface before the step. Lower forms may exist. The periodic cell is 15.37 by 15.37 Å at 90°, with about 10 Å of vacuum along z. For this record each method relaxed all but the 64 held atoms again, in that same cell, by our quasi-Newton optimiser on VASP's forces, to 0.015 eV/Å unless a doubt says otherwise.", "dft": "Plane-wave PAW DFT in VASP 6.6.1, with a cutoff of 520 eV, the single k-point (0.25, 0.25), Gaussian smearing of 0.02 eV, a dipole correction, and no spin unless a note says so. A value is r²SCAN+rVV10's unless it names another method.", "vibrations": "Each method's force constants are from central differences of its forces, at ±0.03 Å, or ±0.015 Å for an H on C, N, O, F or another H. Only the atoms whose positions are listed move: the added and the reacting groups, some other groups whose bond to H the step stretches, shortens or turns, and some of the atoms that hold them. The others are held in place, and atoms that a translation of the slab relates share their constants.", "bands": "A band gathers nearby modes with one assignment, and gives their summed intensity and their mean wavenumber, weighted by the intensities of r²SCAN+rVV10's modes. Another method's modes, and those with every moving H replaced by D, are matched by overlap, and left out where that is poor. Modes under 300 cm⁻¹ aren't given, nor the slab's own, nor most that are dark because like groups move out of phase. A band's coupling is the kinetic energy that the held neighbours would have as free masses, as a share of its own. It's stated from 4%, where the band is less sure, and the band is left out from 8%, or from 30% for a ligand's own motion. Some that are given still lie among the slab's own phonons, and would mix with them.", "assignments": "Our code makes the assignments, by each bond's share of the potential energy and the bends' kinetic energies. Shares are rough for bends, and for bonds in a ring or a bridge, so a name with a share under half is unsure too. “On” lists a group's bonded neighbours, and a dash says nothing of a bond's order. Symmetric and antisymmetric compare a bridge's bonds to like atoms, and otherwise the like bonds of the atom that is named first. A force constant is the Cartesian one between the bond's two atoms, along the bond, and not a valence one.", "intensities": "An intensity is the usual double-harmonic one, per mole of cells, for only the named directions of the field. The normal one is from the slope of the whole cell's dipole, so it includes the slab's screening, and is that for a field in the vacuum. That slope is found from the forces in fields of ±0.1 V/Å. No in-plane one is given for a structure with spin, a gap under 0.5 eV or Born charges that failed our checks, where a band that looks weak may be strong for a field along the surface.", "anharmonicity": "“With anharmonicity” is an estimate for stretches of H, which takes each bond as a Morse oscillator whose exponent is from DFT's forces at ±0.06 Å, with one exponent for all of a carbon's H. It's rough for hydrogen-bonded groups."}, "known_errors": ["Against 31 measured bands of groups on semiconductors, r²SCAN+rVV10's wavenumbers (with anharmonicity for stretches of H, and otherwise harmonic) are a median 0.6% off, or 12 cm⁻¹, with 12 too high. 30 are within 6%, and the worst is 7% off. Of 23 differences of 20 cm⁻¹ or more between like bands, 23 have the right sign, and their median error is 30%. That passed our marks, which were a median of 2.5%, nine in ten within 6%, four signs in five, and differences to 50%.", "Intensities weren't checked on surfaces. In 21 measured bands of 8 small gases, r²SCAN+rVV10's are a median 18% off, and lie between 0.7 and 1.6 times the measured ones, which are themselves unsure by 10 to 20%.", "On 10 structures, letting one more shell of atoms move moved the bands above 1200 cm⁻¹ by a median of under 0.1% (at most 0.9%), and moved or split the lower ones by a median 0.7% (at most 7.4%). The former's intensities of over 10 km/mol changed by a median of under 1% (at most 87%).", "On 10 structures, a cutoff of 800 eV with finer grids (or on a metal a finer k-mesh and semicore shells) moved the bands above 1200 cm⁻¹ by a median 0.4% (at most 0.9%), and moved or split the lower ones by a median 0.2% (at most 2.1%). The former's intensities of over 10 km/mol changed by a median 3% (at most 25%).", "Wavenumbers are unscaled, and are for this one structure at rest, with its periodic images moving in phase. Overtones, Fermi resonances, line widths, temperature, other conformers and sites, and coupling to groups that are held are all left out."], "after_the_step": {"moving_atoms": "BSiCH₃", "modes_given": "11 of 18", "bands": [{"assignment": "antisymmetric B–H stretch of BH₂ on C and Si", "at": "B145", "modes": 1, "harmonic_per_cm": {"r²SCAN+rVV10": 2605, "rev-vdW-DF2": 2543}, "with_anharmonicity_per_cm": 2504, "harmonic_with_D_per_cm": 1950, "normal_intensity_km_per_mol": {"r²SCAN+rVV10": 0.0, "rev-vdW-DF2": 0.0}, "bond_Å": {"r²SCAN+rVV10": 1.198, "rev-vdW-DF2": 1.206}, "force_constant_eV_per_Å2": 21.0}, {"assignment": "symmetric B–H stretch of BH₂ on C and Si", "at": "B145", "modes": 1, "harmonic_per_cm": {"r²SCAN+rVV10": 2531, "rev-vdW-DF2": 2472}, "with_anharmonicity_per_cm": 2429, "harmonic_with_D_per_cm": 1834, "normal_intensity_km_per_mol": {"r²SCAN+rVV10": 26, "rev-vdW-DF2": 24}, "bond_Å": {"r²SCAN+rVV10": 1.198, "rev-vdW-DF2": 1.206}, "force_constant_eV_per_Å2": 21.0}, {"assignment": "Si–H stretch of SiH on B, C and two Si", "at": "Si11", "modes": 1, "harmonic_per_cm": {"r²SCAN+rVV10": 2098, "rev-vdW-DF2": 2020}, "with_anharmonicity_per_cm": 2018, "harmonic_with_D_per_cm": 1508, "normal_intensity_km_per_mol": {"r²SCAN+rVV10": 12, "rev-vdW-DF2": 11}, "bond_Å": {"r²SCAN+rVV10": 1.505, "rev-vdW-DF2": 1.518}, "force_constant_eV_per_Å2": 14.7}, {"assignment": "scissor of BH₂ on C and Si", "at": "B145", "modes": 1, "harmonic_per_cm": {"r²SCAN+rVV10": 1211, "rev-vdW-DF2": 1178}, "harmonic_with_D_per_cm": 862, "normal_intensity_km_per_mol": {"r²SCAN+rVV10": 9.6, "rev-vdW-DF2": 9.1}}, {"assignment": "C–B stretch of BH₂ on C and Si", "at": "B145", "share_percent": 62, "mixed_with": "Si–C stretch of C on B and three Si (16%)", "modes": 1, "harmonic_per_cm": {"r²SCAN+rVV10": 1031, "rev-vdW-DF2": 1015}, "harmonic_with_D_per_cm": 1042, "normal_intensity_km_per_mol": {"r²SCAN+rVV10": 12, "rev-vdW-DF2": 10}, "bond_Å": {"r²SCAN+rVV10": 1.557, "rev-vdW-DF2": 1.559}, "force_constant_eV_per_Å2": 18.1}, {"assignment": "wag of BH₂ on C and Si", "at": "B145", "modes": 1, "harmonic_per_cm": {"r²SCAN+rVV10": 987, "rev-vdW-DF2": 951}, "harmonic_with_D_per_cm": 783, "normal_intensity_km_per_mol": {"r²SCAN+rVV10": 3.2, "rev-vdW-DF2": 2.0}}, {"assignment": "rock of BH₂ on C and Si", "at": "B145", "share_percent": 63, "mixed_with": "antisymmetric Si–C stretch of C on B and three Si (23%)", "modes": 1, "harmonic_per_cm": {"r²SCAN+rVV10": 897, "rev-vdW-DF2": 870}, "normal_intensity_km_per_mol": {"r²SCAN+rVV10": 0.0, "rev-vdW-DF2": 0.0}}, {"assignment": "bend of SiH on B, C and two Si", "at": "Si11", "share_percent": 75, "modes": 1, "harmonic_per_cm": {"r²SCAN+rVV10": 672, "rev-vdW-DF2": 641}, "normal_intensity_km_per_mol": {"r²SCAN+rVV10": 0.2, "rev-vdW-DF2": 0.1}}, {"assignment": "bend of SiH on B, C and two Si", "at": "Si11", "share_percent": 63, "modes": 1, "harmonic_per_cm": {"r²SCAN+rVV10": 636, "rev-vdW-DF2": 609}, "harmonic_with_D_per_cm": 460, "normal_intensity_km_per_mol": {"r²SCAN+rVV10": 0.0, "rev-vdW-DF2": 0.0}}, {"assignment": "antisymmetric Si–C stretch of C on B and three Si", "at": "C12", "coupling_percent": 6, "modes": 1, "harmonic_per_cm": {"r²SCAN+rVV10": 513, "rev-vdW-DF2": 496}, "harmonic_with_D_per_cm": 485, "normal_intensity_km_per_mol": {"r²SCAN+rVV10": 0.0, "rev-vdW-DF2": 0.0}, "bond_Å": {"r²SCAN+rVV10": 2.015, "rev-vdW-DF2": 2.026}, "force_constant_eV_per_Å2": 4.6}, {"assignment": "twist of BH₂ on C and Si", "at": "B145", "share_percent": 75, "modes": 1, "harmonic_per_cm": {"r²SCAN+rVV10": 436, "rev-vdW-DF2": 420}, "normal_intensity_km_per_mol": {"r²SCAN+rVV10": 0.0, "rev-vdW-DF2": 0.0}}], "agreement": "rev-vdW-DF2's wavenumbers lie a mean 3.2% below r²SCAN+rVV10's, and it agrees on the order of 10 of 10 pairs of bands 20 to 200 cm⁻¹ apart.", "positions_Å": "Si11 8.76 7.69 13.52; C12 10.78 7.69 13.34; B145 10.86 7.69 14.90; H146 8.62 7.69 15.02; H147 10.90 6.65 15.50; H148 10.90 8.72 15.50"}, "difference_spectrum": {"about": "r²SCAN+rVV10's harmonic spectrum of the moving groups alone, after the step less before, for a field along the normal, with Gaussian lines 20 cm⁻¹ wide at half height. These are its largest peaks above 1100 cm⁻¹ that come from the bands given, each as the km/mol of one line of the same height. A band that only shifts makes a loss beside a gain, though one of the two can be too low or too weak to be listed. Gases aren't included. Nor are any groups that were held, whose intensities can change by as much or more, as an adsorbate screens or turns them.", "peaks": [{"per_cm": 2531, "gain": 26, "mostly": "symmetric B–H stretch of BH₂ on C and Si"}, {"per_cm": 2098, "gain": 12, "mostly": "Si–H stretch of SiH on B, C and two Si"}, {"per_cm": 1211, "gain": 9.6, "mostly": "scissor of BH₂ on C and Si"}]}, "notes": ["PBEsol gives no values after the step. It relaxed to another structure than r²SCAN+rVV10's, in which B145–H146 formed.", "No bands were calculated before the step, where the reacting site has only bare atoms."], "run_times": ["r²SCAN+rVV10 relaxation in VASP, after a rough warm-up in PBEsol (148 atoms): 1,098 s on 32 vCPUs (AMD EPYC).", "r²SCAN+rVV10 force constants and dipole derivatives by finite differences in VASP, after a rough warm-up in PBEsol, 2 runs (148 atoms): 5,089 to 10,437 s each on 32 vCPUs (AMD EPYC, Intel Xeon).", "r²SCAN+rVV10 forces in two fields along the normal in VASP, after a rough warm-up in PBEsol (148 atoms): 959 s on 32 vCPUs (Intel Xeon).", "rev-vdW-DF2 relaxation in VASP, after a rough warm-up in PBEsol (148 atoms): 1,733 s on 16 vCPUs (AMD EPYC).", "rev-vdW-DF2 force constants and dipole derivatives by finite differences in VASP, after a rough warm-up in PBEsol (148 atoms): 10,148 s on 16 vCPUs (AMD EPYC).", "rev-vdW-DF2 forces in two fields along the normal in VASP, after a rough warm-up in PBEsol (148 atoms): 1,214 s on 16 vCPUs (AMD EPYC).", "PBEsol relaxation in VASP, after a rough warm-up in PBEsol (148 atoms): 1,437 s on 16 vCPUs (Intel Xeon).", "PBEsol force constants and dipole derivatives by finite differences in VASP, after a rough warm-up in PBEsol (148 atoms): 4,825 s on 16 vCPUs (AMD EPYC).", "PBEsol Born charges by perturbation theory in VASP, after a rough warm-up in PBEsol (148 atoms): 2,587 s on 16 vCPUs (AMD EPYC).", "PBEsol forces in two fields along the normal in VASP, after a rough warm-up in PBEsol (148 atoms): 626 s on 16 vCPUs (AMD EPYC)."]}